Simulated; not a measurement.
{"subject": "Diffusion of Y along the coincidence interface of Cu(111) with Ru(0001)", "series": ["Solutes and the host's own atoms diffusing along the coincidence interface of Cu(111) with Ru(0001), in which the moving element changes", "Diffusion of Y along interfaces of Cu (fcc), in which the liner or cap changes"], "method": "Plane-wave PAW r²SCAN, at a cutoff of 450 eV, with no spin–orbit coupling, zero-point energy, tunnelling or entropy. The periodic cell has 417 sites and one defect, 15.8 Å from its images. Its size is fixed, as are the atoms at its second interface, 14.7 Å away through the Cu and 8.7 Å on the other side. The perfect crystal's cell has 108 sites, and meshes that are about as dense. A learned potential proposed the defect's forms and the hops between them, some of several atoms at once, from 4.5 Å into the Cu, where heights are negative, to 1.0 Å beyond the interface. The guest wasn't tried on the sites of the Ru or inside that, where it may lie lower. An optimiser of ours then relaxed on r²SCAN's forces the forms that might be lowest, and the forms and saddles of the lowest routes, aiming at 0.03 eV/Å, on 2 k-points and with a Gaussian smearing of 0.25 eV. Those runs had no spin. It passed by those of the host's hops that the potential, corrected by the case's DFT results, put about 0.3 eV or more under their route's top. Hops in which atoms pass from site to site in a ring round the cell were left out. Each relaxed hop was traced from end to end, in steps that move no atom by more than about 1 Å, so a short one may have no points but its ends and its top. No frequencies were calculated. Each energy is a single point on 12 k-points, with a search for lower electronic states, extrapolated from a smearing of 0.15 eV. There the program solves a few k-points and interpolates to the rest, and the search's trials take a coarser mesh. The other methods are such single points on r²SCAN's deciding structures, on 12 k-points, scaled to their own volume of Cu: PBEsol (360 eV, lengths × 0.9964) and RPBE (360 eV, lengths × 1.0269). Lengths, charges and moments are r²SCAN's. A route is a chain of hops that carries Y on without end, at least partly along the named direction, and its migration barrier is its highest point over that defect's lowest form. A guest and its vacancy or extra atom travel together, within about half the cell's width, so routes on which they part are left out. Each activation energy counts from the lowest state in its own cell, so where the interface binds the mover it can have a higher one than the crystal and still carry more. An activation energy adds the cost of forming that defect from the lowest state of Y in the same cell, with the host's atoms taken from or given to the perfect crystal.", "known_errors": "In random cases without a gap, a second search, twice as hard and on another potential, changed the easiest direction's value by 0.03 eV on average (2% of the mean value), and by over 0.1 eV in 4 of 32, and the other direction's by 0.02 eV on average (1% of the mean value), and by over 0.1 eV in 3 of 32. In tests, mostly of metals' grain boundaries, a new search in a cell of about twice the area changed the easiest direction's value by 0.15 eV on average (8% of the mean value), and by over 0.1 eV in 7 of 12, and the other direction's by 0.13 eV on average (6% of the mean value), and by over 0.1 eV in 3 of 11. One ordered boundary or interface at 0 K isn't a real one, which is more disordered and has many routes.", "lab_check": "This sort missed its lab check, of activation energies along wires' interfaces. Differences between liners or caps were off by 0.39 eV, or 128% of their measured size. Real liners and caps are often amorphous, and ours are crystals.", "clean_interface": {"method": "r²SCAN", "surface_cells_of_wire_and_partner": [13, 12], "angle_between_their_shortest_lattice_vectors_deg": 16.1, "wire_strain_percent": 0, "partner_principal_strains_percent": [-2.7, -2.7], "wire_thickness_A": 14.7, "partner_thickness_A": 8.7, "wire_atoms_in_a_full_layer": 13, "wire_atoms_added_at_the_interface": 0, "wires_outer_layers": [{"atoms": 13, "spacing_from_the_partners_first_layer_A": 2.29}], "pairs_across_the_interface": {"Cu-Ru": {"shortest_A": 2.47, "within_3.34_A": {"pairs_per_nm2": 58.4, "mean_A": 2.85}}}, "work_of_separation_J_m2": 3.27, "work_of_parting_one_layer_within_the_wire_J_m2": 3.22, "found_by": "learned potentials' searches over translations and the number of the wire's atoms, with the lowest forms relaxed in r²SCAN. The orientation and termination were chosen, and the interface was kept sharp."}, "doubts": ["This cell has three times the area of our usual one for this interface, in which a defect can join its own image, so other movers' values in that one aren't strictly comparable."], "in_the_perfect_crystal": [{"defect": "Y on a site", "searched": {"PET-MAD": {"starts": 5, "forms": 1}, "r²SCAN": {"forms": 1}}, "forms": [{"form": "A", "Y": {"neighbours_A": {"Cu": [2.68, 2.68, 2.68, 2.68, 2.68, 2.68, 2.68, 2.68, 2.68, 2.68, 2.68, 2.68]}, "next_atom_beyond_those_A": 3.55, "Voronoi_volume_A3": 13.6, "from_the_nearest_Cu_site_A": 0.0, "Bader_charge_e": 1.51}, "over_the_lowest_form_eV": {"r²SCAN": 0.0}}], "lowest_form_over_the_lowest_state_of_Y_here_eV": {"r²SCAN": 0.0, "PBEsol": 0.0, "RPBE": 0.0}}, {"defect": "Y in place of Cu, with one Cu vacancy", "searched": {"PET-MAD": {"starts": 20, "forms": 6, "paths": 21}, "r²SCAN": {"forms": 2, "paths": 1, "further_tops_looked_at": 1}}, "forms": [{"form": "A", "Y": {"neighbours_A": {"Cu": [2.57, 2.57, 2.57, 2.57, 2.76, 2.76, 3.01, 3.01, 3.01, 3.01, 3.01, 3.01, 3.26]}, "next_atom_beyond_those_A": 3.63, "Voronoi_volume_A3": 16.2, "from_the_nearest_Cu_site_A": 0.83, "Bader_charge_e": 1.62}, "emptiest_Cu_site_before_it_was_emptied": {"neighbours_A": {"Cu": [2.53, 2.53, 2.53, 2.53, 2.53, 2.53, 2.53, 2.53, 2.53, 2.53, 2.53, 2.53]}, "next_atom_beyond_those_A": 3.58, "Voronoi_volume_A3": 11.4}, "nearest_atom_to_that_site_now_A": 1.7, "Y_to_that_A": 1.7, "over_the_lowest_form_eV": {"r²SCAN": 0.0}}, {"form": "B", "Y": {"neighbours_A": {"Cu": [2.67, 2.68, 2.68, 2.68, 2.68, 2.68, 2.68, 2.69, 2.69, 2.69, 2.7, 2.7]}, "next_atom_beyond_those_A": 3.53, "Voronoi_volume_A3": 13.7, "from_the_nearest_Cu_site_A": 0.03, "Bader_charge_e": 1.52}, "emptiest_Cu_site_before_it_was_emptied": {"neighbours_A": {"Cu": [2.53, 2.53, 2.53, 2.53, 2.53, 2.53, 2.53, 2.53, 2.53, 2.53, 2.53, 2.53]}, "next_atom_beyond_those_A": 3.58, "Voronoi_volume_A3": 11.4}, "nearest_atom_to_that_site_now_A": 2.37, "Y_to_that_A": 4.35, "over_the_lowest_form_eV": {"r²SCAN": 0.67}}], "lowest_form_over_the_lowest_state_of_Y_here_eV": {"r²SCAN": 0.43, "PBEsol": 0.55, "RPBE": 0.42}, "main_hops": [{"hop": 1, "between_forms": ["A", "B"], "atoms_that_move_A": [["Cu", 2.33], ["Y", 0.81]], "Y_at_the_top": {"neighbours_A": {"Cu": [2.62, 2.63, 2.63, 2.65, 2.7, 2.7, 2.78, 2.78, 2.79, 2.79, 2.86, 2.86]}, "next_atom_beyond_those_A": 3.29, "Voronoi_volume_A3": 14.4, "Bader_charge_e": 1.56}, "top_over_its_two_ends_eV": {"r²SCAN": [0.88, 0.21]}, "top_over_the_lowest_form_eV": {"r²SCAN": 0.88}}], "lowest_route_in_any_direction": {"hops_in_a_repeat": 7, "repeat_A": 2.53, "highest_hop": 1, "migration_barrier_eV": {"r²SCAN": 0.88, "PBEsol": 0.88, "RPBE": 0.72}}}, {"defect": "Y as an interstitial, or on a site beside an interstitial Cu atom", "not_calculated": "The learned potential put this defect's forms, and any routes that it found, over 1 eV above another's."}], "at_the_interface": [{"defect": "Y on a site", "searched": {"PET-MAD": {"starts": 26, "forms": 10}, "r²SCAN": {"forms": 1}}, "forms": [{"form": "A", "Y": {"height_A": -1.1, "neighbours_A": {"Ru": [2.49], "Cu": [2.71, 2.73, 2.73, 2.73, 2.74, 2.74, 2.74, 2.76, 2.76]}, "next_atom_beyond_those_A": 3.23, "Voronoi_volume_A3": 15.0, "from_the_nearest_Cu_site_A": 0.26, "Bader_charge_e": 1.52}, "over_the_lowest_form_eV": {"r²SCAN": 0.0}}], "lowest_form_over_the_lowest_state_of_Y_here_eV": {"r²SCAN": 0.0, "PBEsol": 0.0, "RPBE": 0.0}}, {"defect": "Y in place of Cu, with one Cu vacancy", "searched": {"PET-MAD": {"starts": 280, "forms": 176, "paths": 193}, "r²SCAN": {"forms": 11, "paths": 12}}, "forms": [{"form": "A", "Y": {"height_A": -1.16, "neighbours_A": {"Cu": [2.56, 2.66, 2.68, 2.88, 2.92, 3.22, 3.25, 3.26], "Ru": [2.7, 2.75, 3.17]}, "next_atom_beyond_those_A": 3.28, "Voronoi_volume_A3": 17.3, "from_the_nearest_Cu_site_A": 1.1, "Bader_charge_e": 1.61}, "emptiest_Cu_site_before_it_was_emptied": {"height_A": -1.24, "neighbours_A": {"Cu": [2.44, 2.46, 2.49, 2.51, 2.51, 2.51, 2.53, 2.59, 2.6], "Ru": [2.47]}, "next_atom_beyond_those_A": 3.17, "Voronoi_volume_A3": 12.2}, "nearest_atom_to_that_site_now_A": 1.43, "Y_to_that_A": 1.43, "over_the_lowest_form_eV": {"r²SCAN": 0.0}}, {"form": "B", "Y": {"height_A": -1.15, "neighbours_A": {"Cu": [2.57, 2.6, 2.63, 2.74, 2.93, 2.97, 3.05, 3.1, 3.23], "Ru": [2.68, 2.8, 3.09]}, "next_atom_beyond_those_A": 3.31, "Voronoi_volume_A3": 16.7, "from_the_nearest_Cu_site_A": 1.05, "Bader_charge_e": 1.59}, "emptiest_Cu_site_before_it_was_emptied": {"height_A": -1.1, "neighbours_A": {"Cu": [2.41, 2.49, 2.53, 2.54, 2.57, 2.57, 2.57, 2.58, 2.61], "Ru": [2.56, 2.76, 2.87]}, "next_atom_beyond_those_A": 3.53, "Voronoi_volume_A3": 12.2}, "nearest_atom_to_that_site_now_A": 1.57, "Y_to_that_A": 1.57, "over_the_lowest_form_eV": {"r²SCAN": 0.85}}, {"form": "C", "Y": {"height_A": -1.12, "neighbours_A": {"Cu": [2.62, 2.68, 2.71, 2.74, 2.74, 2.76, 2.8, 2.8, 2.81], "Ru": [2.66, 2.9, 2.9]}, "next_atom_beyond_those_A": 3.44, "Voronoi_volume_A3": 14.8, "from_the_nearest_Cu_site_A": 0.11, "Bader_charge_e": 1.53}, "emptiest_Cu_site_before_it_was_emptied": {"height_A": -1.12, "neighbours_A": {"Cu": [2.41, 2.44, 2.5, 2.53, 2.55, 2.57, 2.59, 2.6, 2.63], "Ru": [2.56, 2.68]}, "next_atom_beyond_those_A": 3.18, "Voronoi_volume_A3": 12.2}, "nearest_atom_to_that_site_now_A": 2.04, "Y_to_that_A": 4.23, "over_the_lowest_form_eV": {"r²SCAN": 1.24}}], "lowest_form_over_the_lowest_state_of_Y_here_eV": {"r²SCAN": 0.15, "PBEsol": 0.25, "RPBE": 0.15}, "main_hops": [{"hop": 1, "between_forms": ["B", "C"], "atoms_that_move_A": [["Cu", 2.5], ["Y", 1.48], ["Cu", 0.84]], "Y_at_the_top": {"height_A": -1.14, "neighbours_A": {"Ru": [2.6, 2.92, 3.18, 3.33], "Cu": [2.64, 2.67, 2.67, 2.67, 2.7, 2.86, 2.88, 2.99, 3.05, 3.22]}, "next_atom_beyond_those_A": 3.73, "Voronoi_volume_A3": 15.4, "Bader_charge_e": 1.55}, "top_over_its_two_ends_eV": {"r²SCAN": [0.57, 0.18]}, "top_over_the_lowest_form_eV": {"r²SCAN": 1.42}}, {"hop": 2, "between_forms": ["one that isn't listed", "one that isn't listed"], "atoms_that_move_A": [["Cu", 2.42], ["Y", 1.14]], "Y_at_the_top": {"height_A": -1.08, "neighbours_A": {"Ru": [2.48], "Cu": [2.71, 2.72, 2.73, 2.74, 2.76, 2.77, 2.77, 2.78, 2.8]}, "next_atom_beyond_those_A": 3.11, "Voronoi_volume_A3": 15.2, "Bader_charge_e": 1.53}, "top_over_the_lowest_form_eV": {"r²SCAN": 1.45}}], "lowest_route_along_[-101]": {"hops_in_a_repeat": 21, "repeat_A": {"[-101]": 2.53, "[1-21]": 8.76}, "highest_hop": 2, "migration_barrier_eV": {"r²SCAN": 1.45, "PBEsol": 1.46, "RPBE": 1.26}}, "lowest_route_along_[1-21]": {"hops_in_a_repeat": 21, "repeat_A": {"[-101]": 2.53, "[1-21]": 8.76}, "highest_hop": 2, "migration_barrier_eV": {"r²SCAN": 1.45, "PBEsol": 1.46, "RPBE": 1.26}}}, {"defect": "Y as an interstitial, or on a site beside an interstitial Cu atom", "not_calculated": "The learned potential put this defect's forms, and any routes that it found, over 1 eV above another's."}], "result": {"in the perfect crystal": {"carried_in_r²SCAN_by": "Y in place of Cu, with one Cu vacancy", "activation_energy_eV": {"r²SCAN": 1.3, "PBEsol": 1.43, "RPBE": 1.13}}, "along [-101]": {"carried_in_r²SCAN_by": "Y in place of Cu, with one Cu vacancy", "activation_energy_eV": {"r²SCAN": 1.6, "PBEsol": 1.71, "RPBE": 1.41}}, "along [1-21]": {"carried_in_r²SCAN_by": "Y in place of Cu, with one Cu vacancy", "activation_energy_eV": {"r²SCAN": 1.6, "PBEsol": 1.71, "RPBE": 1.41}}, "segregation_energy_eV_negative_if_bound": {"r²SCAN": -0.95, "PBEsol": -0.88, "RPBE": -0.89}, "easiest_top_over_the_lowest_state_in_the_perfect_crystal_eV": {"r²SCAN": 0.65, "PBEsol": 0.83, "RPBE": 0.52}, "easiest_direction_less_the_perfect_crystal_eV": {"r²SCAN": 0.3, "PBEsol": 0.28, "RPBE": 0.27}, "agreement": "The methods agree on the sign. In r²SCAN, PBEsol and RPBE the activation energy is higher along the interface. They span 0.03 eV, or 10% of the largest.", "with_the_segregation_energy_counted": {"about": "That difference plus the segregation energy is the change in the activation energy of the flux of Y, while it's dilute and in equilibrium with the perfect crystal. A strongly bound one soon fills its sites, and then gains less.", "easiest_direction_less_the_perfect_crystal_eV": {"r²SCAN": -0.65, "PBEsol": -0.6, "RPBE": -0.61}, "agreement": "The methods agree on the sign. In r²SCAN, PBEsol and RPBE that flux has a lower activation energy along the interface. They span 0.05 eV, or 8% of the largest."}, "log10_rates": {"about": "The common logarithm of (kT/h) exp(−E/kT), per second, with that activation energy as E. The prefactor is assumed, and entropies and correlation are left out, so it may be off by a few powers of ten.", "at_100_C": {"easiest direction": {"r²SCAN": -8.7, "PBEsol": -10.2, "RPBE": -6.2, "spread": 4.0}, "perfect crystal": {"r²SCAN": -4.7, "PBEsol": -6.4, "RPBE": -2.4, "spread": 4.0}}, "at_400_C": {"easiest direction": {"r²SCAN": 1.2, "PBEsol": 0.3, "RPBE": 2.6, "spread": 2.3}, "perfect crystal": {"r²SCAN": 3.4, "PBEsol": 2.4, "RPBE": 4.7, "spread": 2.3}}}}, "structures": {"of": "Y in place of Cu, with one Cu vacancy, at the interface, relaxed in r²SCAN", "cell_A": [[-3.7923, 15.3264, 0.0], [-11.3769, -10.9474, 0.0], [0.0, 0.0, 23.3596]], "interface_at_z_A": 11.68, "symbols": "Ru Ru Ru Ru Ru Ru Ru Ru Ru Ru Ru Ru Ru Ru Ru Ru Ru Ru Ru Ru Ru Ru Ru Ru Ru Ru Ru Ru Ru Ru Ru Ru Ru Ru Ru Ru Cu Cu Cu Cu Cu Cu Cu Cu Cu Cu Cu Cu Cu Cu Cu Cu Cu Cu Cu Cu Cu Cu Cu Cu Cu Cu Cu Cu Cu Cu Cu Cu Cu Cu Cu Cu Cu Cu Cu Ru Ru Ru Ru Ru Ru Ru Ru Ru Ru Ru Ru Ru Ru Ru Ru Ru Ru Ru Ru Ru Ru Ru Ru Ru Ru Ru Ru Ru Ru Ru Ru Ru Ru Ru Ru Ru Ru Ru Ru Ru Ru Ru Ru Ru Ru Ru Ru Ru Ru Ru Ru Ru Ru Ru Ru Ru Ru Ru Ru Ru Ru Ru Ru Ru Ru Ru Ru Ru Ru Ru Ru Ru Ru Ru Ru Ru Ru Ru Ru Ru Ru Ru Ru Ru Ru Ru Ru Ru Ru Ru Ru Ru Ru Ru Ru Ru Ru Ru Ru Ru Ru Ru Ru Ru Ru Ru Ru Cu Cu Cu Cu Cu Cu Cu Cu Cu Cu Cu Cu Cu Cu Cu Cu Cu Cu Cu Cu Cu Cu Cu Cu Cu Cu Cu Cu Cu Cu Cu Cu Cu Cu Cu Cu Cu Cu Cu Cu Cu Cu Cu Cu Cu Cu Cu Cu Cu Cu Cu Cu Cu Cu Cu Cu Cu Cu Cu Cu Cu Cu Cu Cu Cu Cu Cu Cu Cu Cu Cu Cu Cu Cu Cu Cu Cu Cu Cu Cu Cu Cu Cu Cu Cu Cu Cu Cu Cu Cu Cu Cu Cu Cu Cu Cu Cu Cu Cu Cu Cu Cu Cu Cu Cu Cu Cu Cu Cu Cu Cu Cu Cu Cu Cu Cu Cu Cu Cu Cu Cu Cu Cu Cu Cu Cu Cu Cu Cu Cu Cu Cu Cu Cu Cu Cu Cu Cu Cu Cu Cu Cu Cu Cu Cu Cu Cu Cu Cu Cu Cu Cu Cu Cu Cu Cu Cu Cu Cu Cu Cu Cu Cu Cu Cu Cu Cu Cu Cu Cu Cu Cu Cu Cu Cu Cu Cu Cu Cu Cu Cu Cu Cu Cu Cu Cu Cu Cu Cu Cu Cu Cu Cu Cu Cu Cu Cu Cu Cu Cu Cu Cu Cu Cu Cu Cu Cu Cu Cu Cu Cu Cu Cu Cu Cu Cu Cu Cu Cu Cu Cu Cu Cu Cu Cu Cu Cu Cu Cu Cu Cu Cu Y", "lowest_form_A": [[-15.15, 4.38, 19.22], [-3.14, 3.22, 19.2], [-2.56, 0.69, 19.21], [-8.22, 4.76, 19.21], [-5.67, 4.04, 19.2], [-5.11, 1.44, 19.2], [-10.78, 5.44, 19.21], [-7.6, 2.21, 19.21], [-6.98, -0.37, 19.22], [-12.61, 3.62, 19.21], [-10.09, 2.89, 19.21], [-9.49, 0.32, 19.22], [-6.3, 6.56, 19.22], [5.71, 5.42, 19.2], [6.29, 2.88, 19.21], [0.62, 6.95, 19.21], [3.18, 6.23, 19.2], [3.74, 3.63, 19.2], [-1.93, 7.63, 19.21], [1.25, 4.4, 19.21], [1.86, 1.82, 19.22], [-3.76, 5.81, 19.21], [-1.25, 5.08, 19.21], [-0.64, 2.51, 19.22], [-12.62, 13.13, 19.22], [-0.62, 11.98, 19.2], [-0.04, 9.44, 19.21], [-5.7, 13.52, 19.21], [-3.14, 12.8, 19.2], [-2.58, 10.2, 19.2], [-8.25, 14.2, 19.21], [-5.07, 10.97, 19.21], [-4.46, 8.39, 19.22], [-10.09, 12.38, 19.21], [-7.57, 11.64, 19.21], [-6.96, 9.08, 19.22], [-2.05, 1.56, 21.5], [-12.31, 1.55, 21.6], [-13.63, 3.63, 21.5], [-8.44, -0.75, 21.44], [-9.72, 1.51, 21.48], [-11.02, 3.68, 21.46], [-5.84, -0.76, 21.48], [-7.1, 1.33, 21.5], [-8.45, 3.56, 21.46], [-3.31, -0.72, 21.46], [-4.51, 1.46, 21.6], [-5.96, 3.51, 21.6], [-7.22, 5.77, 21.48], [6.8, 3.75, 21.5], [-3.46, 3.74, 21.6], [-4.78, 5.82, 21.5], [0.41, 1.44, 21.44], [-0.87, 3.7, 21.48], [-2.17, 5.87, 21.46], [3.01, 1.43, 21.48], [1.75, 3.52, 21.5], [0.4, 5.75, 21.46], [5.54, 1.46, 21.46], [4.34, 3.64, 21.6], [2.89, 5.7, 21.6], [1.63, 7.96, 21.48], [0.48, 10.32, 21.5], [-9.78, 10.31, 21.6], [-11.1, 12.38, 21.5], [-5.91, 8.01, 21.44], [-7.19, 10.26, 21.48], [-8.49, 12.44, 21.46], [-3.31, 8.0, 21.48], [-4.57, 10.09, 21.5], [-5.92, 12.32, 21.46], [-0.78, 8.03, 21.46], [-1.98, 10.21, 21.6], [-3.43, 12.26, 21.6], [-4.69, 14.53, 21.48], [-1.04, 1.07, 12.81], [-4.24, 4.38, 12.84], [-3.56, 1.81, 12.83], [-9.23, 5.79, 12.84], [-6.72, 5.07, 12.84], [-6.1, 2.5, 12.83], [-5.45, 0.0, 12.84], [-8.58, 3.24, 12.88], [-8.02, 0.68, 12.81], [-7.37, -1.82, 12.83], [-11.23, 4.03, 12.84], [-10.56, 1.46, 12.83], [-6.32, 6.55, 14.96], [-3.17, 3.26, 14.96], [-2.53, 0.71, 14.94], [-8.21, 4.72, 14.95], [-5.68, 3.98, 14.96], [-5.05, 1.44, 14.97], [-10.75, 5.46, 14.92], [-7.58, 2.16, 14.98], [-6.95, -0.38, 14.95], [-12.65, 3.62, 14.96], [-10.12, 2.9, 14.92], [-9.48, 0.35, 14.94], [-1.06, 1.07, 17.1], [-4.21, 4.36, 17.12], [-3.59, 1.8, 17.12], [-9.28, 5.81, 17.08], [-6.74, 5.09, 17.1], [-6.12, 2.54, 17.12], [-5.48, -0.02, 17.1], [-8.65, 3.27, 17.09], [-8.02, 0.71, 17.11], [-13.7, 4.73, 17.1], [-11.16, 4.0, 17.08], [-10.54, 1.44, 17.11], [7.8, 3.23, 12.82], [4.6, 6.56, 12.84], [5.29, 3.99, 12.81], [-0.37, 8.02, 12.83], [2.12, 7.26, 12.83], [2.73, 4.71, 12.83], [3.4, 2.2, 12.81], [0.2, 5.42, 12.84], [0.82, 2.88, 12.81], [1.46, 0.37, 12.8], [-2.33, 6.23, 12.84], [-1.73, 3.64, 12.82], [2.53, 8.74, 14.94], [5.67, 5.45, 14.95], [6.32, 2.9, 14.96], [0.63, 6.91, 14.92], [3.16, 6.18, 14.96], [3.79, 3.64, 14.96], [-1.89, 7.66, 14.92], [1.26, 4.36, 14.94], [1.89, 1.81, 14.94], [-3.79, 5.82, 14.94], [-1.27, 5.09, 14.92], [-0.64, 2.53, 14.94], [7.79, 3.26, 17.1], [4.64, 6.55, 17.12], [5.26, 3.99, 17.11], [-0.43, 8.0, 17.08], [2.1, 7.28, 17.1], [2.73, 4.73, 17.12], [3.36, 2.17, 17.1], [0.2, 5.46, 17.08], [0.83, 2.9, 17.1], [-4.84, 6.92, 17.1], [-2.31, 6.19, 17.08], [-1.69, 3.63, 17.1], [1.49, 9.84, 12.79], [-1.72, 13.13, 12.82], [-1.03, 10.59, 12.83], [-6.7, 14.57, 12.83], [-4.21, 13.81, 12.82], [-3.59, 11.27, 12.83], [-2.92, 8.76, 12.82], [-6.14, 11.97, 12.83], [-5.5, 9.45, 12.81], [-4.84, 6.94, 12.82], [-8.66, 12.78, 12.84], [-8.04, 10.19, 12.82], [-3.79, 15.3, 14.94], [-0.64, 12.03, 14.96], [0.0, 9.48, 14.94], [-5.69, 13.47, 14.92], [-3.16, 12.75, 14.96], [-2.53, 10.21, 14.96], [-8.22, 14.21, 14.92], [-5.06, 10.92, 14.94], [-4.42, 8.38, 14.94], [-10.12, 12.38, 14.94], [-7.6, 11.65, 14.92], [-6.96, 9.1, 14.94], [1.47, 9.83, 17.1], [-1.68, 13.12, 17.12], [-1.06, 10.56, 17.11], [-6.75, 14.57, 17.08], [-4.22, 13.85, 17.1], [-3.59, 11.3, 17.12], [-2.95, 8.74, 17.1], [-6.12, 12.03, 17.08], [-5.49, 9.47, 17.1], [-11.17, 13.48, 17.1], [-8.63, 12.75, 17.08], [-8.01, 10.2, 17.1], [-0.85, 0.7, 0.18], [-10.98, 0.73, 0.22], [-12.26, 2.95, 0.23], [-7.18, -1.46, 0.18], [-8.46, 0.7, 0.17], [-9.74, 2.91, 0.18], [-10.95, 5.11, 0.18], [-5.9, 0.71, 0.23], [-7.21, 2.86, 0.23], [-8.44, 5.06, 0.18], [-3.34, 0.7, 0.24], [-4.66, 2.9, 0.29], [-5.93, 5.08, 0.22], [-14.77, 4.36, 2.26], [-9.72, -0.04, 2.25], [-10.99, 2.17, 2.26], [-12.25, 4.39, 2.25], [-7.2, -0.01, 2.26], [-8.48, 2.16, 2.26], [-9.72, 4.36, 2.24], [-4.66, -0.01, 2.28], [-5.94, 2.17, 2.3], [-7.19, 4.35, 2.27], [-2.12, -0.03, 2.28], [-3.4, 2.17, 2.31], [-4.67, 4.37, 2.3], [-11.0, 3.63, 4.29], [-5.95, -0.74, 4.34], [-7.22, 1.44, 4.34], [-8.47, 3.63, 4.3], [-3.41, -0.75, 4.33], [-4.69, 1.44, 4.36], [-5.94, 3.64, 4.36], [-7.16, 5.84, 4.3], [-2.15, 1.42, 4.35], [-12.26, 1.44, 4.34], [-13.51, 3.65, 4.34], [-8.47, -0.77, 4.32], [-9.74, 1.42, 4.3], [-9.74, 2.86, 6.31], [-11.07, 5.14, 6.26], [-5.98, 0.72, 6.42], [-7.23, 2.91, 6.41], [-8.41, 5.13, 6.28], [-3.44, 0.7, 6.41], [-4.7, 2.89, 6.43], [-5.93, 5.1, 6.43], [-0.88, 0.7, 6.42], [-11.01, 0.67, 6.38], [-12.25, 2.9, 6.39], [-7.22, -1.48, 6.42], [-8.49, 0.68, 6.38], [-8.52, 2.14, 8.42], [-9.76, 4.47, 8.08], [-4.76, -0.01, 8.45], [-6.01, 2.19, 8.5], [-7.29, 4.38, 8.49], [-2.16, -0.01, 8.46], [-3.47, 2.13, 8.49], [-4.73, 4.34, 8.51], [-14.74, 4.37, 8.51], [-9.77, -0.12, 8.44], [-10.99, 2.12, 8.43], [-12.22, 4.35, 8.44], [-7.26, -0.02, 8.51], [-12.14, 1.4, 10.58], [-9.67, 1.05, 10.51], [-13.36, 3.59, 10.56], [-6.0, -0.85, 10.54], [-3.54, -0.69, 10.45], [-7.28, 1.54, 10.56], [-4.83, 1.45, 10.59], [-7.42, 5.93, 10.57], [-2.22, 1.47, 10.56], [-6.12, 3.72, 10.58], [-8.42, -0.9, 10.59], [8.01, 2.89, 0.17], [-2.14, 2.92, 0.22], [-3.41, 5.14, 0.24], [1.67, 0.73, 0.17], [0.37, 2.89, 0.17], [-0.89, 5.1, 0.19], [-2.1, 7.3, 0.19], [2.95, 2.9, 0.22], [1.63, 5.05, 0.23], [0.41, 7.25, 0.19], [5.51, 2.89, 0.23], [4.2, 5.09, 0.28], [2.92, 7.26, 0.22], [-5.91, 6.56, 2.25], [-0.89, 2.16, 2.26], [-2.15, 4.36, 2.28], [-3.4, 6.58, 2.27], [1.63, 2.18, 2.24], [0.36, 4.35, 2.26], [-0.88, 6.55, 2.26], [4.19, 2.18, 2.26], [2.91, 4.36, 2.29], [1.66, 6.53, 2.27], [6.74, 2.16, 2.26], [5.46, 4.36, 2.29], [4.18, 6.56, 2.3], [-2.16, 5.82, 4.33], [2.88, 1.47, 4.28], [1.62, 3.63, 4.32], [0.37, 5.81, 4.32], [5.44, 1.45, 4.28], [4.17, 3.63, 4.34], [2.91, 5.81, 4.34], [1.65, 7.99, 4.33], [6.71, 3.62, 4.34], [-3.42, 3.63, 4.36], [-4.66, 5.84, 4.35], [0.37, 1.44, 4.33], [-0.9, 3.62, 4.33], [-0.92, 5.07, 6.37], [-2.19, 7.28, 6.38], [2.86, 2.92, 6.38], [1.62, 5.09, 6.38], [0.35, 7.26, 6.37], [5.42, 2.9, 6.39], [4.16, 5.08, 6.41], [2.91, 7.26, 6.4], [7.98, 2.92, 6.4], [-2.17, 2.86, 6.41], [-3.43, 5.08, 6.41], [1.62, 0.73, 6.4], [0.35, 2.89, 6.4], [0.34, 4.36, 8.43], [-0.96, 6.52, 8.39], [4.1, 2.2, 8.42], [2.86, 4.4, 8.45], [1.62, 6.56, 8.43], [6.67, 2.2, 8.45], [5.41, 4.35, 8.5], [4.17, 6.53, 8.49], [-5.98, 6.55, 8.52], [-0.9, 2.13, 8.49], [-2.19, 4.28, 8.44], [-3.48, 6.52, 8.46], [1.62, 2.19, 8.49], [1.5, 8.08, 10.54], [-3.44, 3.55, 10.58], [-0.8, 3.62, 10.51], [-4.79, 5.73, 10.58], [2.89, 1.39, 10.51], [-2.2, 5.66, 10.44], [5.3, 2.01, 10.51], [1.62, 3.74, 10.55], [4.0, 3.9, 10.58], [0.31, 5.92, 10.42], [6.76, 3.87, 10.57], [2.81, 5.98, 10.58], [0.42, 1.46, 10.59], [1.69, 9.45, 0.18], [-8.45, 9.49, 0.22], [-9.73, 11.71, 0.24], [-4.64, 7.31, 0.17], [-5.94, 9.46, 0.18], [-7.21, 11.67, 0.19], [-8.43, 13.87, 0.2], [-3.37, 9.47, 0.22], [-4.69, 11.62, 0.23], [-5.91, 13.82, 0.19], [-0.81, 9.46, 0.24], [-2.12, 11.66, 0.28], [-3.4, 13.83, 0.22], [-12.24, 13.11, 2.26], [-7.19, 8.73, 2.26], [-8.47, 10.93, 2.28], [-9.72, 13.14, 2.27], [-4.67, 8.76, 2.26], [-5.95, 10.92, 2.27], [-7.2, 13.12, 2.26], [-2.13, 8.75, 2.28], [-3.41, 10.93, 2.29], [-4.66, 13.11, 2.28], [0.41, 8.72, 2.27], [-0.86, 10.92, 2.29], [-2.13, 13.13, 2.29], [-8.47, 12.39, 4.33], [-3.42, 8.03, 4.34], [-4.68, 10.21, 4.34], [-5.94, 12.39, 4.33], [-0.89, 8.01, 4.33], [-2.15, 10.2, 4.35], [-3.4, 12.4, 4.35], [-4.66, 14.58, 4.34], [0.38, 10.17, 4.33], [-9.73, 10.19, 4.35], [-10.99, 12.39, 4.35], [-5.93, 8.02, 4.33], [-7.21, 10.19, 4.33], [-7.21, 11.66, 6.38], [-8.49, 13.85, 6.38], [-3.44, 9.49, 6.41], [-4.67, 11.68, 6.39], [-5.94, 13.85, 6.38], [-0.91, 9.46, 6.4], [-2.15, 11.67, 6.42], [-3.39, 13.86, 6.41], [1.63, 9.42, 6.39], [-8.48, 9.45, 6.41], [-9.74, 11.65, 6.41], [-4.7, 7.3, 6.42], [-5.95, 9.49, 6.4], [-5.92, 10.99, 8.44], [-7.2, 13.15, 8.4], [-2.24, 8.74, 8.45], [-3.42, 10.97, 8.48], [-4.63, 13.18, 8.44], [0.3, 8.7, 8.45], [-0.92, 10.9, 8.48], [-2.1, 13.12, 8.49], [-12.28, 13.08, 8.49], [-7.2, 8.76, 8.48], [-8.46, 10.91, 8.44], [-9.75, 13.1, 8.46], [-4.72, 8.77, 8.5], [-4.7, 14.73, 10.54], [-9.66, 10.25, 10.57], [-7.02, 10.31, 10.53], [-10.95, 12.32, 10.57], [-3.54, 7.87, 10.55], [-8.36, 12.35, 10.43], [-1.12, 7.93, 10.47], [-4.63, 10.3, 10.56], [-2.24, 10.18, 10.59], [-5.86, 12.59, 10.45], [0.21, 10.08, 10.56], [-3.34, 12.51, 10.58], [-5.96, 8.02, 10.6], [-9.8, 3.71, 10.52]], "top_of_the_easiest_route_A": [[-15.15, 4.38, 19.22], [-3.14, 3.22, 19.2], [-2.56, 0.69, 19.21], [-8.22, 4.76, 19.21], [-5.67, 4.04, 19.2], [-5.11, 1.44, 19.2], [-10.78, 5.44, 19.21], [-7.6, 2.21, 19.21], [-6.98, -0.37, 19.22], [-12.61, 3.62, 19.21], [-10.09, 2.89, 19.21], [-9.49, 0.32, 19.22], [-6.3, 6.56, 19.22], [5.71, 5.42, 19.2], [6.29, 2.88, 19.21], [0.62, 6.95, 19.21], [3.18, 6.23, 19.2], [3.74, 3.63, 19.2], [-1.93, 7.63, 19.21], [1.25, 4.4, 19.21], [1.86, 1.82, 19.22], [-3.76, 5.81, 19.21], [-1.25, 5.08, 19.21], [-0.64, 2.51, 19.22], [-12.62, 13.13, 19.22], [-0.62, 11.98, 19.2], [-0.04, 9.44, 19.21], [-5.7, 13.52, 19.21], [-3.14, 12.8, 19.2], [-2.58, 10.2, 19.2], [-8.25, 14.2, 19.21], [-5.07, 10.97, 19.21], [-4.46, 8.39, 19.22], [-10.09, 12.38, 19.21], [-7.57, 11.64, 19.21], [-6.96, 9.08, 19.22], [-2.05, 1.56, 21.5], [-12.31, 1.55, 21.6], [-13.63, 3.63, 21.5], [-8.44, -0.75, 21.44], [-9.72, 1.51, 21.48], [-11.02, 3.68, 21.46], [-5.84, -0.76, 21.48], [-7.1, 1.33, 21.5], [-8.45, 3.56, 21.46], [-3.31, -0.72, 21.46], [-4.51, 1.46, 21.6], [-5.96, 3.51, 21.6], [-7.22, 5.77, 21.48], [6.8, 3.75, 21.5], [-3.46, 3.74, 21.6], [-4.78, 5.82, 21.5], [0.41, 1.44, 21.44], [-0.87, 3.7, 21.48], [-2.17, 5.87, 21.46], [3.01, 1.43, 21.48], [1.75, 3.52, 21.5], [0.4, 5.75, 21.46], [5.54, 1.46, 21.46], [4.34, 3.64, 21.6], [2.89, 5.7, 21.6], [1.63, 7.96, 21.48], [0.48, 10.32, 21.5], [-9.78, 10.31, 21.6], [-11.1, 12.38, 21.5], [-5.91, 8.01, 21.44], [-7.19, 10.26, 21.48], [-8.49, 12.44, 21.46], [-3.31, 8.0, 21.48], [-4.57, 10.09, 21.5], [-5.92, 12.32, 21.46], [-0.78, 8.03, 21.46], [-1.98, 10.21, 21.6], [-3.43, 12.26, 21.6], [-4.69, 14.53, 21.48], [-1.04, 1.08, 12.83], [-4.23, 4.38, 12.81], [-3.57, 1.83, 12.83], [-9.22, 5.85, 12.84], [-6.71, 5.11, 12.73], [-6.15, 2.52, 12.81], [-5.48, 0.02, 12.81], [-8.66, 3.26, 13.04], [-8.05, 0.74, 12.79], [-7.38, -1.81, 12.81], [-11.16, 4.05, 12.82], [-10.56, 1.51, 12.81], [-6.32, 6.56, 14.95], [-3.18, 3.27, 14.96], [-2.54, 0.73, 14.94], [-8.2, 4.77, 14.98], [-5.7, 4.01, 14.91], [-5.06, 1.46, 14.96], [-10.74, 5.48, 14.93], [-7.57, 2.16, 15.0], [-6.96, -0.37, 14.94], [-12.65, 3.64, 14.94], [-10.15, 2.91, 14.99], [-9.5, 0.36, 14.94], [-1.06, 1.08, 17.1], [-4.21, 4.37, 17.11], [-3.59, 1.8, 17.12], [-9.28, 5.82, 17.09], [-6.74, 5.1, 17.11], [-6.11, 2.56, 17.12], [-5.49, -0.01, 17.09], [-8.65, 3.28, 17.1], [-8.02, 0.72, 17.11], [-13.7, 4.73, 17.1], [-11.17, 4.01, 17.09], [-10.54, 1.44, 17.11], [7.81, 3.28, 12.84], [4.61, 6.57, 12.84], [5.27, 4.02, 12.86], [-0.37, 8.04, 12.82], [2.12, 7.26, 12.83], [2.72, 4.7, 12.83], [3.39, 2.2, 12.82], [0.19, 5.44, 12.84], [0.81, 2.89, 12.81], [1.47, 0.37, 12.82], [-2.34, 6.24, 12.83], [-1.72, 3.66, 12.83], [2.52, 8.75, 14.93], [5.68, 5.47, 14.96], [6.31, 2.92, 14.97], [0.63, 6.92, 14.92], [3.16, 6.19, 14.96], [3.78, 3.64, 14.97], [-1.9, 7.66, 14.92], [1.26, 4.36, 14.94], [1.89, 1.82, 14.94], [-3.8, 5.83, 14.93], [-1.28, 5.1, 14.92], [-0.65, 2.54, 14.94], [7.79, 3.27, 17.1], [4.64, 6.56, 17.12], [5.26, 4.0, 17.12], [-0.43, 8.01, 17.08], [2.1, 7.29, 17.1], [2.72, 4.74, 17.12], [3.36, 2.18, 17.1], [0.2, 5.47, 17.08], [0.83, 2.91, 17.1], [-4.84, 6.92, 17.1], [-2.32, 6.19, 17.07], [-1.69, 3.64, 17.1], [1.5, 9.85, 12.8], [-1.71, 13.14, 12.82], [-1.04, 10.59, 12.83], [-6.71, 14.61, 12.83], [-4.2, 13.83, 12.82], [-3.59, 11.26, 12.83], [-2.93, 8.77, 12.82], [-6.14, 12.02, 12.84], [-5.51, 9.46, 12.81], [-4.85, 6.94, 12.81], [-8.67, 12.81, 12.82], [-8.05, 10.23, 12.82], [-3.8, 15.31, 14.94], [-0.64, 12.03, 14.96], [-0.0, 9.48, 14.94], [-5.69, 13.49, 14.91], [-3.16, 12.76, 14.94], [-2.53, 10.21, 14.96], [-8.22, 14.24, 14.92], [-5.06, 10.94, 14.93], [-4.43, 8.39, 14.94], [-10.12, 12.4, 14.94], [-7.6, 11.67, 14.92], [-6.96, 9.12, 14.94], [1.46, 9.83, 17.1], [-1.68, 13.12, 17.11], [-1.06, 10.56, 17.12], [-6.75, 14.58, 17.08], [-4.22, 13.86, 17.1], [-3.6, 11.31, 17.11], [-2.96, 8.74, 17.1], [-6.12, 12.04, 17.08], [-5.49, 9.48, 17.1], [-11.17, 13.49, 17.1], [-8.64, 12.76, 17.07], [-8.01, 10.21, 17.1], [-0.84, 0.67, 0.18], [-10.97, 0.7, 0.22], [-12.25, 2.92, 0.24], [-7.17, -1.49, 0.17], [-8.46, 0.67, 0.17], [-9.73, 2.88, 0.19], [-10.95, 5.08, 0.19], [-5.89, 0.68, 0.22], [-7.21, 2.83, 0.23], [-8.43, 5.04, 0.19], [-3.33, 0.67, 0.23], [-4.64, 2.87, 0.27], [-5.92, 5.05, 0.22], [-14.75, 4.31, 2.26], [-9.71, -0.08, 2.26], [-10.98, 2.12, 2.27], [-12.23, 4.33, 2.27], [-7.18, -0.07, 2.25], [-8.46, 2.11, 2.26], [-9.71, 4.31, 2.26], [-4.64, -0.07, 2.27], [-5.92, 2.11, 2.28], [-7.18, 4.3, 2.26], [-2.1, -0.09, 2.27], [-3.38, 2.11, 2.29], [-4.64, 4.32, 2.28], [-10.98, 3.55, 4.32], [-5.92, -0.83, 4.33], [-7.19, 1.35, 4.31], [-8.45, 3.54, 4.31], [-3.39, -0.83, 4.32], [-4.66, 1.36, 4.34], [-5.91, 3.54, 4.31], [-7.16, 5.73, 4.32], [-2.13, 1.35, 4.33], [-12.24, 1.36, 4.35], [-13.5, 3.56, 4.34], [-8.44, -0.85, 4.31], [-9.72, 1.36, 4.32], [-9.71, 2.81, 6.38], [-11.0, 5.01, 6.36], [-5.94, 0.6, 6.39], [-7.18, 2.77, 6.34], [-8.43, 4.99, 6.36], [-3.42, 0.6, 6.39], [-4.66, 2.79, 6.4], [-5.86, 5.0, 6.32], [-0.87, 0.6, 6.4], [-10.97, 0.6, 6.4], [-12.23, 2.8, 6.4], [-7.18, -1.61, 6.4], [-8.46, 0.56, 6.35], [-9.71, 4.38, 8.37], [-4.7, -0.17, 8.45], [-5.93, 2.03, 8.47], [-7.08, 4.23, 8.29], [-2.17, -0.15, 8.43], [-3.42, 2.02, 8.48], [-4.59, 4.23, 8.45], [-14.78, 4.25, 8.48], [-9.73, -0.22, 8.45], [-10.93, 2.03, 8.44], [-12.25, 4.26, 8.44], [-7.2, -0.2, 8.46], [-12.24, 1.22, 10.58], [-9.68, 1.12, 10.48], [-13.62, 3.47, 10.57], [-5.92, -1.09, 10.56], [-11.15, 3.36, 10.43], [-3.5, -1.01, 10.44], [-7.02, 1.14, 10.52], [-4.64, 1.2, 10.57], [-8.44, 1.96, 8.36], [-2.2, 1.27, 10.56], [-5.66, 3.45, 10.52], [-8.44, -0.94, 10.58], [8.01, 2.86, 0.18], [-2.12, 2.89, 0.22], [-3.4, 5.12, 0.23], [1.68, 0.7, 0.18], [0.39, 2.86, 0.17], [-0.88, 5.07, 0.19], [-2.09, 7.27, 0.19], [2.96, 2.87, 0.22], [1.64, 5.02, 0.23], [0.42, 7.22, 0.19], [5.52, 2.86, 0.24], [4.2, 5.06, 0.28], [2.93, 7.23, 0.22], [-5.9, 6.5, 2.25], [-0.86, 2.1, 2.26], [-2.13, 4.31, 2.27], [-3.37, 6.53, 2.26], [1.66, 2.12, 2.25], [0.39, 4.29, 2.26], [-0.85, 6.5, 2.26], [4.21, 2.12, 2.28], [2.93, 4.3, 2.29], [1.68, 6.48, 2.27], [6.74, 2.1, 2.27], [5.47, 4.29, 2.3], [4.2, 6.5, 2.29], [-2.12, 5.75, 4.32], [2.92, 1.37, 4.32], [1.66, 3.54, 4.33], [0.41, 5.73, 4.31], [5.46, 1.36, 4.33], [4.2, 3.54, 4.35], [2.94, 5.73, 4.34], [1.69, 7.92, 4.32], [6.73, 3.53, 4.35], [-3.39, 3.55, 4.34], [-4.62, 5.76, 4.3], [0.4, 1.36, 4.33], [-0.87, 3.54, 4.32], [-0.86, 4.98, 6.36], [-2.12, 7.2, 6.37], [2.91, 2.8, 6.4], [1.67, 4.99, 6.38], [0.41, 7.17, 6.36], [5.47, 2.76, 6.44], [4.21, 4.96, 6.42], [2.96, 7.16, 6.39], [7.99, 2.76, 6.42], [-2.14, 2.78, 6.39], [-3.37, 4.99, 6.38], [1.65, 0.62, 6.4], [0.38, 2.79, 6.39], [0.4, 4.24, 8.42], [-0.88, 6.42, 8.38], [4.1, 2.09, 8.45], [2.91, 4.27, 8.47], [1.68, 6.45, 8.42], [7.46, 1.7, 9.73], [5.44, 4.17, 8.51], [4.21, 6.4, 8.48], [-5.81, 6.41, 8.39], [-0.9, 2.02, 8.48], [-2.1, 4.19, 8.43], [-3.35, 6.42, 8.46], [1.61, 2.07, 8.49], [1.54, 7.97, 10.5], [-3.25, 3.43, 10.58], [-0.73, 3.5, 10.52], [-4.74, 5.64, 10.54], [2.75, 1.23, 10.56], [-2.11, 5.55, 10.46], [5.11, 1.38, 10.5], [1.69, 3.58, 10.54], [4.08, 3.58, 10.59], [0.4, 5.78, 10.4], [6.58, 3.6, 10.66], [2.88, 5.82, 10.56], [0.33, 1.32, 10.59], [1.7, 9.43, 0.17], [-8.45, 9.46, 0.22], [-9.72, 11.68, 0.24], [-4.64, 7.28, 0.17], [-5.93, 9.43, 0.18], [-7.2, 11.64, 0.19], [-8.41, 13.84, 0.19], [-3.36, 9.44, 0.22], [-4.68, 11.59, 0.23], [-5.9, 13.79, 0.19], [-0.8, 9.43, 0.23], [-2.12, 11.63, 0.28], [-3.39, 13.8, 0.22], [-12.22, 13.06, 2.25], [-7.18, 8.67, 2.26], [-8.45, 10.88, 2.28], [-9.7, 13.08, 2.27], [-4.66, 8.69, 2.26], [-5.93, 10.86, 2.27], [-7.18, 13.06, 2.26], [-2.1, 8.7, 2.27], [-3.39, 10.87, 2.3], [-4.65, 13.05, 2.27], [0.43, 8.67, 2.26], [-0.85, 10.87, 2.3], [-2.12, 13.07, 2.3], [-8.44, 12.3, 4.33], [-3.38, 7.95, 4.32], [-4.67, 10.12, 4.34], [-5.92, 12.3, 4.32], [-0.85, 7.94, 4.32], [-2.13, 10.13, 4.35], [-3.39, 12.31, 4.35], [-4.65, 14.49, 4.33], [0.41, 10.11, 4.33], [-9.7, 10.1, 4.35], [-10.96, 12.3, 4.34], [-5.91, 7.92, 4.32], [-7.19, 10.1, 4.33], [-7.19, 11.52, 6.37], [-8.46, 13.73, 6.38], [-3.41, 9.38, 6.41], [-4.66, 11.56, 6.39], [-5.92, 13.74, 6.37], [-0.87, 9.37, 6.39], [-2.13, 11.57, 6.42], [-3.38, 13.75, 6.4], [1.67, 9.33, 6.39], [-8.45, 9.31, 6.42], [-9.7, 11.53, 6.4], [-4.62, 7.19, 6.37], [-5.94, 9.33, 6.41], [-5.92, 10.77, 8.43], [-7.2, 12.94, 8.38], [-2.19, 8.64, 8.45], [-3.4, 10.84, 8.48], [-4.63, 13.02, 8.42], [0.35, 8.6, 8.44], [-0.88, 10.8, 8.48], [-2.09, 13.01, 8.49], [-12.24, 12.96, 8.48], [-7.23, 8.48, 8.51], [-8.43, 10.7, 8.45], [-9.7, 12.93, 8.46], [-4.69, 8.61, 8.5], [-4.79, 14.51, 10.5], [-9.72, 10.06, 10.58], [-7.05, 9.99, 10.52], [-11.0, 12.21, 10.56], [-3.5, 7.75, 10.56], [-8.36, 12.07, 10.47], [-1.06, 7.79, 10.46], [-4.6, 10.09, 10.54], [-2.21, 10.03, 10.58], [-5.86, 12.27, 10.4], [0.26, 9.99, 10.56], [-3.4, 12.33, 10.55], [-6.0, 7.78, 10.59], [-8.36, 3.56, 10.6]]}, "run_times": ["search for forms and paths on the learned potential PET-MAD, 8 runs (107 to 417 atoms): 2 to 2,842 s each on 8 vCPUs (AMD EPYC, Intel Xeon).", "search for forms and paths on the learned potential PET-MAD, 2 runs (416 to 418 atoms): 7,205 to 20,183 s each on 60 vCPUs (AMD EPYC, Intel Xeon).", "force constants on the learned potential PET-MAD, from which DFT's optimiser starts, 12 runs (416 to 417 atoms): 60 to 206 s each on 32 vCPUs (AMD EPYC, Intel Xeon).", "r²SCAN relaxations of forms, paths and saddles in the DFT code, 12 runs (416 to 417 atoms): 33 to 219 s each on one H100.", "search for forms and paths on the learned potential PET-MAD, 4 runs (416 to 417 atoms): 2 to 171 s each on 32 vCPUs (AMD EPYC, Intel Xeon).", "r²SCAN single point, with a search for lower electronic states, in the DFT code, 11 runs (107 to 417 atoms): 34 to 313 s each on one H100.", "PBEsol stresses of the perfect crystal, for its lattice, in the DFT code (1 atoms): 4 s on 16 vCPUs (AMD EPYC).", "PBEsol single point, with a search for lower electronic states, in the DFT code, 5 runs (416 to 417 atoms): 64 to 88 s each on one H100.", "RPBE stresses of the perfect crystal, for its lattice, in the DFT code (1 atoms): 5 s on 16 vCPUs (AMD EPYC).", "RPBE single point, with a search for lower electronic states, in the DFT code, 5 runs (416 to 417 atoms): 88 to 106 s each on one H100.", "r²SCAN relaxations of forms, paths and saddles in the DFT code, 4 runs (107 to 108 atoms): 170 to 461 s each on 8 vCPUs (AMD EPYC 9755).", "PBEsol single point, with a search for lower electronic states, in the DFT code, 4 runs (107 to 108 atoms): 311 to 637 s each on 8 vCPUs (AMD EPYC, AMD EPYC 9755).", "RPBE single point, with a search for lower electronic states, in the DFT code, 4 runs (107 to 108 atoms): 339 to 642 s each on 8 vCPUs (AMD EPYC, AMD EPYC 9755).", "r²SCAN single point, with a search for lower electronic states, in the DFT code (108 atoms): 371 s on 16 vCPUs (AMD EPYC)."]}